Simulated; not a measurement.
{"formula": "HfTiGa2", "space_group": "I4_1md", "property": "a calculation that gave no result", "of": {"calculation": "magnetocrystalline anisotropy", "settings": {"functional": "r2SCAN", "self-consistent": false}}, "method": {"name": "magnetocrystalline anisotropy, for the crystal as relaxed in r²SCAN", "program": "dft"}, "caution": "The crystal's structure or ground state is in some doubt; see the notes after the results.", "structure": {"cell": {"a": 3.764, "c": 19.77}, "sites": [["Hf", "4a", 0, 0, 0], ["Ti", "4a", 0, 0, 0.3934], ["Ga", "4a", 0, 0, 0.5315], ["Ga", "4a", 0, 0, 0.8638]], "relaxed_in": "r²SCAN", "starting_structure": "a calculated one from the Open Quantum Materials Database"}, "ground_state": {"method": "r²SCAN", "program": "dft", "energy_above_hull_meV_per_atom": 42, "magnetic_order": "antiferromagnetic"}, "notes_on_the_results": {"notes": ["The anisotropy is not settled, since the spins' response to spin–orbit coupling could not be solved.", "The remaining notes are on the crystal's structure and ground state.", "Only some starts reach its moments, and DFT often gives such a metal moments that the real one lacks, so this one's may not be real."]}, "run_times": {"this_calculation": ["r²SCAN single point with force-theorem magnetic anisotropy, stopped by an error (16 atoms, 150 k-points, spin-polarised): 7.8 min on 16 vCPUs (Intel Xeon)."]}}